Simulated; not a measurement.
{"formula": "KPbBiBr6", "space_group": "P-31c", "property": "refractive index and optical absorption", "method": {"name": "r²SCAN+rVV10 by independent particles, moved to HSE06's gap, without excitons, local fields, phonons or spin–orbit coupling", "program": "dft", "known_error": "In our tests on 54 crystals with direct gaps over 1.2 eV, it missed the refractive index measured below the gap by 3% on average, while Abbe numbers were about a quarter too high, and absorption near the edge was often only half the measured."}, "notes": ["If p, d or f levels of Pb and Bi form a band edge, spin–orbit coupling mixes them, which can brighten a weak or forbidden transition, though not one that parity forbids, and can shrink the spread between polarisations.", "The onsets share the error of HSE06's gap. In our tests on ten halides of Tl or Pb, HSE06 without spin–orbit coupling missed the measured gap by 0.3 eV on average, either way.", "In our tests on five halides of Tl or Pb, HSE06's gap with the coupling was 0.4 to 1.0 eV narrower than the measured one.", "The remaining notes are on the crystal's structure and ground state.", "Without spin–orbit coupling, the gap in r²SCAN+rVV10 of a compound of Pb, Bi or Po can be far wider than the real one, as it is in PbTe and Bi₂Te₃.", "With spin–orbit coupling a gap in r²SCAN+rVV10 is usually too narrow, so it needn't be nearer the real one than the gap without."], "caution": "Some of these results are doubtful; see the notes after them.", "structure": {"cell": {"a": 7.566, "c": 13.587}, "sites": [["K", "2b", 0, 0, 0], ["Pb", "2c", "1/3", "2/3", 0.25], ["Bi", "2d", "2/3", "1/3", 0.25], ["Br", "12i", 0.0158, 0.3716, 0.6257]], "relaxed_in": "r²SCAN+rVV10", "starting_structure": "a calculated one from the Alexandria database"}, "values": {"refractive_index_at_long_wavelengths": 2.04, "electronic_permittivity": 4.17, "refractive_index_at_589_nm": 2.14, "refractive_index_at_589_nm_by_polarisation": {"across c": 2.15, "along c": 2.12}, "birefringence_at_long_wavelengths": 0.027, "birefringence_at_589_nm": 0.033, "abbe_number": 15, "onset_of_direct_absorption_at_1_per_μm_eV": 4.01, "onset_above_band_gap_eV": 0.23, "onset_of_direct_absorption_at_10_per_μm_eV": 4.37, "direct_absorption_at_589_nm_per_μm": 0, "efficiency_of_an_ideal_solar_cell_0.5_μm_thick_by_direct_absorption_percent": 0.0}, "ground_state": {"method": "r²SCAN+rVV10", "program": "dft", "energy_above_hull_meV_per_atom": 33, "magnetic_order": "none"}, "notes_on_the_results": {"notes": ["Every transition is moved up by 0.45 eV, which makes the least direct gap 3.77 eV, as in HSE06. That is also its band gap.", "The transition across r²SCAN+rVV10's least direct gap, at Γ, is forbidden or nearly so: its Kane energy 2|p|²/m is under 0.01 eV. The first transition at that point whose mean Kane energy is 1 eV or more lies 0.15 eV higher.", "Some polarisation reaches 1 per μm at 3.94 eV, and at 4.11 eV all of them do, a spread of 0.17 eV. By axis, it is first reached at 4.11 eV across c and 3.94 eV along c.", "Up to 11 eV, the mean ε₂, smoothed by 0.1 eV, has peaks of 7.6 at 4.8 eV, 12 at 5.6 eV and 5.8 at 6.4 eV.", "Spin–orbit coupling, which is left out, narrows the least direct gap by 0.87 eV, and may move the onsets by as much. A solar cell's efficiency could be far from this one."]}, "run_times": {"this_property": ["HSE06 single point with band energies (18 atoms, 12 k-points, bands at 2 k-points): 15 s on 16 vCPUs (AMD EPYC).", "r²SCAN+rVV10 single point with independent-particle optics (18 atoms, 32 k-points, 194 bands, k·p interpolation between the k-points): 49 s on 4 vCPUs (AMD EPYC).", "r²SCAN+rVV10 single point with independent-particle optics (18 atoms, 32 k-points, 1 k-point for the optics, 45 empty bands): 21 s on 4 vCPUs (AMD EPYC).", "Together these used 8.7 vCPU-minutes."]}}